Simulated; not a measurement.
{"formula": "K2HfBr6", "space_group": "P2_1/c", "property": "refractive index and optical absorption", "method": {"name": "r²SCAN+rVV10 by independent particles, moved to HSE06's gap, without excitons, local fields, phonons or spin–orbit coupling", "program": "dft", "known_error": "In our tests on 54 crystals with direct gaps over 1.2 eV, it missed the refractive index measured below the gap by 3% on average, while Abbe numbers were about a quarter too high, and absorption near the edge was often only half the measured."}, "notes": ["The onsets rest on HSE06's gap, which is too narrow in such halides, and leave out excitons, which lower a real edge and so take back part of that error. In our tests on five, that gap lay from 1.5 eV under the measured edge of absorption to 0.3 above it.", "The remaining notes are on the crystal's structure and ground state.", "The gap of a halide in r²SCAN+rVV10 is typically 25 to 35% too narrow, by our tests.", "With spin–orbit coupling a gap in r²SCAN+rVV10 is usually too narrow, so it needn't be nearer the real one than the gap without."], "caution": "Some of these results are doubtful; see the notes after them.", "structure": {"cell": {"a": 7.289, "b": 7.616, "c": 12.62, "beta": 124.66}, "sites": [["K", "4e", 0.2724, 0.0694, 0.7505], ["Hf", "2a", 0, 0, 0], ["Br", "4e", 0.1728, 0.0068, 0.2462], ["Br", "4e", 0.2257, 0.7138, 0.0335], ["Br", "4e", 0.3299, 0.1927, 0.0381]], "relaxed_in": "r²SCAN+rVV10", "starting_structure": "a calculated one from the Alexandria database"}, "values": {"refractive_index_at_long_wavelengths": 1.86, "electronic_permittivity": 3.47, "refractive_index_at_589_nm": 1.92, "refractive_index_at_589_nm_by_polarisation": {"along a": 1.91, "along b": 1.91, "perpendicular to the ab plane": 1.92}, "birefringence_at_long_wavelengths": 0.009, "birefringence_at_589_nm": 0.01, "abbe_number": 22, "onset_of_direct_absorption_at_1_per_μm_eV": 4.61, "onset_above_band_gap_eV": 0.08, "onset_of_direct_absorption_at_10_per_μm_eV": 4.71, "direct_absorption_at_589_nm_per_μm": 0, "efficiency_of_an_ideal_solar_cell_0.5_μm_thick_by_direct_absorption_percent": 0.0}, "ground_state": {"method": "r²SCAN+rVV10", "program": "dft", "energy_above_hull_meV_per_atom": 0, "magnetic_order": "none"}, "notes_on_the_results": {"notes": ["Every transition is moved up by 0.79 eV, which makes the least direct gap 4.53 eV, as in HSE06. That is also its band gap.", "The transition across r²SCAN+rVV10's least direct gap, at Γ, is weak: its Kane energy 2|p|²/m is 0.10 eV, as a mean over polarisations. That is summed over the 2 transitions within about 0.03 eV of the lowest. The first transition at that point whose mean Kane energy is 1 eV or more lies 0.17 eV higher.", "The polarisations' onsets lie close together: their spread, from where one reaches 1 per μm to where all do, is 0.04 eV.", "Up to 12 eV, the mean ε₂, smoothed by 0.1 eV, has peaks of 5.6 at 5.0 eV, 3.6 at 7.5 eV, 5.8 at 9.1 eV and 4.1 at 10.3 eV.", "Spin–orbit coupling, which is left out, narrows the least direct gap by 0.22 eV, and may move the onsets by as much.", "The remaining notes are on the crystal's structure and ground state.", "An estimate puts this formula's other structure higher. It rests on a stored DFT result in the DFT code's r²SCAN, shifted by a fit to the scale of the DFT code's r²SCAN+rVV10. Only the shift depends on a structure that a learned potential relaxed."]}, "run_times": {"this_property": ["HSE06 single point with band energies (18 atoms, 12 k-points, bands at 8 k-points): 25 s on 16 vCPUs (AMD EPYC).", "r²SCAN+rVV10 single point with independent-particle optics (18 atoms, 36 k-points, 196 bands, k·p interpolation between the k-points): 32 s on 16 vCPUs (AMD EPYC).", "r²SCAN+rVV10 single point with independent-particle optics (18 atoms, 36 k-points, 1 k-point for the optics, 58 empty bands): 23 s on 16 vCPUs (Intel Xeon).", "Together these used 21 vCPU-minutes."]}}